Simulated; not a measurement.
{"formula": "C17H12BrFN2O2", "space_group": "P-1", "property": "spin–orbit splittings at the band edges", "method": {"name": "r²SCAN with spin–orbit coupling", "program": "dft", "known_error": "In our tests on 11 semiconductors with no atom heavier than tellurium, r²SCAN's split-off energies were typically 5% under the measured ones (in Carrier and Wei, arXiv:cond-mat/0403409), while its gaps are usually too narrow, and its spin splittings have had only one test against measurement (Sakano et al., arXiv:1205.3005)."}, "notes": ["The bands, and so the gap, were made self-consistent with spin–orbit coupling, with no atom moved.", "The crystal has an inversion, which with time reversal keeps every level twofold, so no band's spins are split.", "Coordinates of k are in the reciprocal axes of the conventional cell.", "The remaining notes are on the crystal's structure and ground state.", "In a crystal of molecules, the gap in r²SCAN+rVV10 was typically 35 to 45% narrower than by G₀W₀ in our tests."], "caution": "The crystal's structure or ground state is in some doubt; see the notes after the results.", "values": {"r²SCAN_gap_without_the_coupling_eV": 2.19, "r²SCAN_gap_with_the_coupling_eV": 2.19, "valence_top_at": "zone-boundary point k = (0.5, 0, 0)", "conduction_bottom_at": "Γ", "valence_spin_splitting_meV": 0, "valence_spin_splitting_coefficient_α_eV_Å": 0, "conduction_spin_splitting_meV": 0, "conduction_spin_splitting_coefficient_α_eV_Å": 0}, "structure": {"cell": {"a": 4.788, "b": 11.176, "c": 14.373, "alpha": 81.59, "beta": 81.38, "gamma": 75.04}, "sites": [["C", "2i", 0.0316, 0.1026, 0.1886], ["C", "2i", 0.0459, 0.2145, 0.3934], ["C", "2i", 0.0183, 0.2229, 0.1436], ["C", "2i", 0.1311, 0.7331, 0.935], ["C", "2i", 0.1076, 0.9738, 0.8459], ["C", "2i", 0.1923, 0.0577, 0.2743], ["C", "2i", 0.1695, 0.3406, 0.7311], ["C", "2i", 0.1773, 0.7699, 0.5231], ["C", "2i", 0.1817, 0.4504, 0.7626], ["C", "2i", 0.191, 0.9418, 0.5869], ["C", "2i", 0.2288, 0.672, 0.4728], ["C", "2i", 0.2637, 0.8121, 0.9689], ["C", "2i", 0.255, 0.932, 0.9252], ["C", "2i", 0.3609, 0.2978, 0.654], ["C", "2i", 0.3789, 0.519, 0.72], ["C", "2i", 0.4324, 0.5245, 0.3572], ["C", "2i", 0.4357, 0.6354, 0.3921], ["H", "2i", 0.0085, 0.2915, 0.7665], ["H", "2i", 0.139, 0.64, 0.9703], ["H", "2i", 0.0875, 0.6096, 0.4998], ["H", "2i", 0.1005, 0.0672, 0.811], ["H", "2i", 0.1282, 0.2825, 0.1698], ["H", "2i", 0.2428, 0.9562, 0.288], ["H", "2i", 0.2785, 0.4709, 0.3909], ["H", "2i", 0.3948, 0.0879, 0.2648], ["H", "2i", 0.3445, 0.2128, 0.6304], ["H", "2i", 0.3585, 0.993, 0.9522], ["H", "2i", 0.3856, 0.604, 0.7464], ["H", "2i", 0.4736, 0.8908, 0.4685], ["O", "2i", 0.2161, 0.278, 0.3594], ["O", "2i", 0.2607, 0.0348, 0.6022], ["N", "2i", 0.0244, 0.108, 0.3589], ["N", "2i", 0.3041, 0.8701, 0.5149], ["Br", "2i", 0.4552, 0.7553, 0.0796], ["F", "2i", -0.006, 0.4912, 0.8374]], "relaxed_in": "r²SCAN+rVV10", "starting_structure": "a measured one from the Crystallography Open Database"}, "ground_state": {"method": "r²SCAN+rVV10", "program": "dft", "energy_above_hull_meV_per_atom": 270, "magnetic_order": "none"}, "notes_on_the_results": {"notes": ["Without the coupling, neither edge is a threefold level that lies clear of the other bands, so no split-off energy is given.", "The remaining notes are on the crystal's structure and ground state.", "Its volume ends 6% smaller and its cell's a ends 7% shorter than in the measured structure from which it began. The calculation leaves out thermal and zero-point expansion."]}, "run_times": {"this_property": ["r²SCAN single point, 2 runs (70 atoms): 23 s (64 k-points) and 35 s (16 k-points) on 16 vCPUs.", "r²SCAN single point with band energies, 4 runs (70 atoms, 16 k-points): from 13 s to 33 s (both of those: bands at 15 k-points) on 16 vCPUs, summing to 82 s.", "r²SCAN+SOC single point with band energies (70 atoms, 16 k-points, with a search for the band edges over many further k-points): 24 s on 16 vCPUs (AMD EPYC).", "Together these used 44 vCPU-minutes."]}}